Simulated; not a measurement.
{"formula": "NaPrO2", "space_group": "I4_1/amd", "property": "point defect", "of": {"defect": "interstitial Na"}, "method": {"name": "DD-RSH-CAM supercell at one k-point, with the atoms held where r²SCAN left them after a search in PBEsol, and corrected for its size", "program": "VASP 6.6.1, with our DFT code for the band gap and the permittivities, and pydefect 0.10.1 for the correction"}, "notes": ["Charges from +1 to −1 were calculated, in a supercell of 64 atoms whose images lie 9.6 Å apart. There, at one mean-value k-point, away from Γ, VASP relaxed four defect structures with PBEsol, and then, with r²SCAN, the best at each charge that the defect held. A relaxation stops, often at its first step in the second functional, once it is predicted to gain under 4 meV more in the first or 8 meV in the second, and that gain is counted. One that runs out of steps may have up to 50 meV left. The size correction (after Kumagai and Oba) uses a static permittivity of 14 to 27 by axis.", "VASP then ran DD-RSH-CAM on two of the defect's structures and on the perfect cell, with the atoms held. Those are the states that were stable in r²SCAN or might become so, and the hybrid hasn't tested any other charge. The valence-band top is the perfect cell's highest level, moved by r²SCAN's step from its k-point to the true top, and the gap of 6.3 eV is DD-RSH-CAM's by our DFT code. The 4f electrons of Pr are held in the core, so any band edge, level or trapping that they would bring is left out. DD-RSH-CAM's share of exact exchange falls from 100% at short range to 27% at long range, which is the inverse of the crystal's electronic permittivity, and is half way between at 0.4 Å.", "Only its likeliest places were calculated, so a lower one may have been missed. Only the nearest neighbours are listed, so longer bonds may be left out.", "In our tests on nine oxides of Zn, Cd or main-group metals, DD-RSH-CAM's gap was always wider than the measured one, by 0.7 eV on average. So this gap may be too wide, and levels may lie nearer one edge or both than is given.", "The remaining notes are on the crystal's structure and ground state.", "Pr is calculated as trivalent, with its 4f electrons held in the core, so their moment and levels are left out. Its PAW file is pslibrary's, regenerated with an added f projector that was set by agreement with VASP.", "Pr's filled 4f level can really lie above the anions' bands, and narrow the gap greatly.", "The gap in r²SCAN is usually too narrow, unless a real 4f level lies inside it."], "caution": "Some of these results are doubtful; see the notes after them.", "values": {"host_band_gap_eV": 6.3, "stable_charges": [1, 0], "further_charges_may_be_stable": true, "transition_levels": [{"charges": "+1/0", "above_valence_band_eV": null, "below_conduction_band_eV": null}]}, "structure": {"origin_choice": 2, "cell": {"a": 4.784, "c": 11.135}, "sites": [["Na", "4a", 0, 0.75, 0.125], ["Pr", "4b", 0, 0.25, 0.375], ["O", "8e", 0, 0.25, 0.156]], "relaxed_in": "r²SCAN", "starting_structure": "a calculated one from the Materials Project"}, "ground_state": {"method": "r²SCAN", "program": "our DFT code", "energy_above_hull_meV_per_atom": 0, "magnetic_order_without_4f_moments": "none"}, "notes_on_the_results": {"notes": ["As the Fermi level rises through the gap, the defect's charge goes from +1 to 0. (+1/0) isn't settled: at a charge of 0, the search for a trapped electron found only one that has at most a quarter of its orbital on any one atom, and whose depth this method can't give. It isn't known whether the defect can turn negative.", "Counting from the valence-band top, the study from r²SCAN's energies, in HSE06's gap of 4.7 eV, has (+1/0) not settled.", "At a charge of +1, it has 4 O at 2.20 to 2.64 Å and 2 Na at 2.49 Å, and 2 Na atoms have moved 0.7 Å away from it.", "In DD-RSH-CAM some of the charge is in a band at a charge of 0, so that state is left out.", "These further numbers aren't settled. A state at a charge of 0 isn't counted, since some of the charge is in a band. If it is counted, then by DD-RSH-CAM's own states, at +1 and 0, (+1/0) lies 0.05 eV inside the conduction band. The energy of an electron in a wide orbital depends on the cell. At its one k-point, the perfect crystal's lowest empty level lies 0.77 eV above the conduction-band bottom, and the electron gains up to 0.48 eV by exchange with itself.", "The remaining notes are on the crystal's structure and ground state.", "Learned potentials relaxed some other structures of this formula and put them higher, and DFT didn't calculate them, so one may still be lower."], "on_the_method": {"known_error": "This sort of defect wasn't checked systematically, but donors' levels deeper than 0.1 eV were 0.4 eV from measured ones on average, and anion vacancies' 0.2 eV."}}, "run_times": {"this_property": ["Our DFT code, r²SCAN DFPT permittivity and Born charges with their ground state (8 atoms, 75 k-points, 144-point k-mesh for the field's response in a reduced basis, 384-point k-mesh for the sum of the electric susceptibility): 1.9 min on 4 vCPUs (AMD EPYC).", "Our DFT code, RPA@r²SCAN dielectric matrix at one q-point with its ground state (8 atoms, 9 k-points, 1,144 empty bands, 150 eV screening cutoff): 17 s on 16 vCPUs (Intel Xeon).", "Our DFT code, DD-RSH-CAM single point (8 atoms, 75 k-points): 17 s on 16 vCPUs (Intel Xeon).", "Our DFT code, DD-RSH-CAM's screened stand-in single point with band energies (8 atoms, 75 k-points, bands at 2 k-points): 34 s on 16 vCPUs (Intel Xeon).", "Our DFT code, r²SCAN single point (8 atoms, 75 k-points): 6 s on 4 vCPUs (Intel Xeon).", "Our DFT code, HSE06 single point with band energies (8 atoms, 75 k-points, bands at 2 k-points): 24 s on 16 vCPUs (AMD EPYC).", "Our DFT code, r²SCAN single point with band energies (8 atoms, 147 k-points, bands at 4 k-points): 8 s on 4 vCPUs (Intel Xeon).", "Our DFT code, r²SCAN DFPT Γ-point phonons, permittivity and Born charges with their ground state (8 atoms, 75 k-points, 144-point k-mesh for the field's response in a reduced basis, 384-point k-mesh for the sum of the electric susceptibility): 3.3 min on 4 vCPUs (AMD EPYC).", "pydefect, finite-size charge corrections, 8 runs: 2 to 5 s each on 4 vCPUs, summing to 22 s.", "Its runs, timed or not, include those on the perfect crystal, and the semilocal search for the defect's structures."]}}